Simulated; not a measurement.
{"formula": "HfRhPdIn", "space_group": "F-43m", "property": "optical response and colour of a metal", "method": {"name": "r²SCAN", "program": "dft", "known_error": "In our tests on 21 metals, its reflectance near 633 nm missed the measured one by 4 percentage points in the median, but by 19 to 28 in copper, TiN and AuAl₂, and in an earlier test by 38 in VN."}, "notes": ["The spectrum is that of independent particles, without local fields or spin–orbit coupling. The free electrons' damping isn't calculated, but taken as 0.1 eV. The transitions between bands are smeared by 0.1 eV, and their lifetimes, which would smooth peaks and dips, are left out.", "A reflectance is a flat surface's at normal incidence, and the colour is that of its mirror reflection in daylight. They and ε are means over polarisations. The film is free-standing and has that mean ε, and the sunlight is AM1.5G. The sphere is far smaller than the wavelength, and a value for a range is a mean over photon energy. The dip is the lowest clear local minimum from 390 to 750 nm, and its place is only rough.", "The lowest plasmon is taken as the first energy at which ε₁ rises through zero with an ε₂ under 2, or under 5 if that zero is sharp. The strongest peak of energy loss can lie far higher. Over 8 eV ε₁ often grazes zero, so the plasmon can be many eV wide, and another zero could have counted. Its energy hasn't been tested against measurement."], "values": {"unscreened_plasma_energy_of_free_electrons_eV": 4.87, "lowest_plasmon_eV": 13.24, "interband_onset_eV": null, "reflectance_percent": {"450 nm": 44, "550 nm": 36, "633 nm": 33, "650 nm": 35}, "permittivity_at_633_nm": {"ε1": 2.3, "ε2": 7.6}, "dip_in_reflectance": {"wavelength_nm": 600, "reflectance_percent": 31}, "interband_ε2": {"0.5 eV": 42, "0.75 eV": 29, "1 eV": 32, "1.25 eV": 20, "1.5 eV": 12, "2 eV": 7.2, "3 eV": 15, "5 eV": 12}, "colour_CIELAB": {"L*": 66, "a*": -3, "b*": -10, "C*": 10}, "sunlight_absorbed_by_an_opaque_piece_percent": 46, "daylight_through_a_10_nm_film_percent": 41, "absorption_of_a_small_sphere_in_water_um2_per_um3": {"400 to 700 nm": 14, "700 to 1350 nm": 8.7}, "mean_interband_ε2_from_800_to_2500_nm": 26}, "structure": {"cell": {"a": 6.496}, "sites": [["Hf", "4a", 0, 0, 0], ["Rh", "4c", 0.25, 0.25, 0.25], ["Pd", "4d", 0.75, 0.75, 0.75], ["In", "4b", 0.5, 0.5, 0.5]], "relaxed_in": "r²SCAN", "starting_structure": "a calculated one from the Alexandria database"}, "ground_state": {"method": "r²SCAN", "program": "dft", "energy_above_hull_meV_per_atom": 36, "magnetic_order": "none"}, "notes_on_the_results": {"notes": ["The mean ε₁ first rises through zero at 1.85 eV, but with an ε₂ of 8.0 that is too damped to count as a plasmon. The lowest zero that is sharp, or has little loss, is the plasmon at 13.24 eV.", "Up to 8 eV, the mean ε₂ of the transitions between bands has local peaks of 15 at 3.1 eV and 15 at 4.8 eV. It is already over 1 at 0.3 eV, the lowest energy that is looked at, so no onset is given. A clear window, in which it stays under 1 just above the plasmon, is looked for only where the plasmon lies under 5 eV.", "Between 0.5 and 5 eV, a small sphere of it in water absorbs with its most prominent peak at 1.79 eV, where its cross-section for each volume is 22 μm² per μm³ and ε is −1.3 + 8.3i. By 5 eV that cross-section has risen further, to 44. The sphere's plasmon needs ε₁ near −3.5 and a small ε₂."]}, "run_times": {"this_property": ["r²SCAN single point with independent-particle optics (4 atoms, 1,024 k-points, 74 bands, k·p interpolation between the k-points): 30 s on 4 vCPUs (AMD EPYC)."]}}